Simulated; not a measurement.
{"formula": "Bi5Ga2O12", "space_group": "C2/m", "property": "electric field gradients and quadrupole couplings", "method": {"name": "r²SCAN", "program": "dft", "known_error": "In our tests on 74 crystals, none a known magnet or with a U, 83 quadrupole couplings lay typically 10% from the measured ones, but small ones can be far off, and in four salts with nearly degenerate d orbitals Fe's Mössbauer splittings were mostly 1.6 to 3 times too large."}, "notes": ["The gradients are for atoms at rest. Vzz is the tensor's principal value of largest size. A coupling is the size of eQVzz/h, for the isotope's tabulated quadrupole moment Q (Stone, IAEA, INDC(NDS)-0833, 2021, and for Bi arXiv:2503.19488). A site's number counts its element's sites in the structure's order. The gradients are calculated with harder PAW data than usual, which can change the gradients at elements other than Bi by about a tenth.", "Spin–orbit coupling is left out, which can move the gradients at and beside Bi. In our tests it moved some heavy elements' by next to nothing, and Bi's in Bi₂Se₃ by over half.", "The gradients are those of the magnetic state, whose order, uneven filling of the orbitals or slight distortion can give a site a gradient or an asymmetry that the structure's symmetry forbids. Where it makes a site's atoms differ, the largest is given. An NQR line leaves out the hyperfine field of that order, which would split it.", "The remaining notes are on the crystal's structure and ground state.", "Without a U, r²SCAN can turn an insulating oxide or halide with moments into a metal.", "r²SCAN can give a metal moments that are too large, or that the real one lacks, and can choose the wrong order."], "caution": "Some of these results are doubtful; see the notes after them.", "values": {"sites": {"Bi1": {"Vzz_1e21_V_per_m2": 21.0, "asymmetry": 0.75, "Vzz_axis": "along c (towards a neighbouring O)", "isotope": "209Bi", "quadrupole_coupling_size_MHz": 214, "highest_NQR_line_MHz": 34.0}, "Bi2": {"Vzz_1e21_V_per_m2": -17.1, "asymmetry": 0.1, "Vzz_axis": "at 43° to its shortest bond (to O)", "isotope": "209Bi", "quadrupole_coupling_size_MHz": 175, "highest_NQR_line_MHz": 29.1}, "Bi3": {"Vzz_1e21_V_per_m2": -27.9, "asymmetry": 0.16, "Vzz_axis": "at 38° to its shortest bond (to O)", "isotope": "209Bi", "quadrupole_coupling_size_MHz": 285, "highest_NQR_line_MHz": 47.4}, "Ga": {"Vzz_1e21_V_per_m2": 2.48, "asymmetry": 0.86, "isotope": "69Ga", "quadrupole_coupling_size_MHz": 10.2, "highest_NQR_line_MHz": 5.72}, "O1": {"Vzz_1e21_V_per_m2": -9.92, "asymmetry": 0.88, "isotope": "17O", "quadrupole_coupling_size_MHz": 6.14, "highest_NQR_line_MHz": 1.66}, "O2": {"Vzz_1e21_V_per_m2": 4.68, "asymmetry": 0.9, "isotope": "17O", "quadrupole_coupling_size_MHz": 2.9, "highest_NQR_line_MHz": 0.78}, "O3": {"Vzz_1e21_V_per_m2": 10.1, "asymmetry": 0.44, "isotope": "17O", "quadrupole_coupling_size_MHz": 6.23, "highest_NQR_line_MHz": 1.8}, "O4": {"Vzz_1e21_V_per_m2": 1.84, "asymmetry": 0.62, "isotope": "17O", "quadrupole_coupling_size_MHz": 1.14, "highest_NQR_line_MHz": 0.321}}}, "structure": {"cell": {"a": 12.502, "b": 6.081, "c": 7.065, "beta": 107.21}, "sites": [["Bi", "2a", 0, 0, 0], ["Bi", "4i", 0.3152, 0, 0.6605], ["Bi", "4i", 0.3177, 0, 0.1504], ["Ga", "4h", 0, 0.2355, 0.5], ["O", "4i", -0.0005, 0, 0.3105], ["O", "4i", 0.5002, 0, 0.6862], ["O", "8j", 0.1309, 0.235, 0.0679], ["O", "8j", 0.1636, 0.2719, 0.5862]], "relaxed_in": "r²SCAN", "starting_structure": "a calculated one from the Alexandria database"}, "ground_state": {"method": "r²SCAN", "program": "dft", "energy_above_hull_meV_per_atom": 61, "magnetic_order": "ferromagnetic", "kind_of_order_is_decided_in_this_method": false}, "notes_on_the_results": {"notes": ["By Löwdin's projections, Bi1's p orbital along the axis of Vzz holds 0.55 electrons, and the two across it 0.56 each on average; Bi2's p orbital along the axis of Vzz holds 0.55 electrons, and the two across it 0.52 each on average; Bi3's p orbital along the axis of Vzz holds 0.58 electrons, and the two across it 0.52 each on average. These counts move charge from anions to cations, so they compare only between sites with like neighbours, and to about 0.03 electron. In our tests an imbalance of under 0.2 electron followed the gradient poorly.", "At Ga, O1, O2, O3 and O4, a coarser mesh of k-points may change the gradient by up to a quarter, or by 0.04 × 10²¹ V/m² where it is small.", "Where the asymmetry is near 1, Vzz's sign and axis say little.", "The remaining notes are on the crystal's structure and ground state.", "The magnetic order is undecided, since the lowest states are too close to rank with confidence.", "By the formula's charges, its Bi has a partly filled s shell, so in the real crystal those ions may split into two valences, and have no moments. In our tests the lowest forms of BaBiO₃, SrBiO₃ and BiO₂ had two Bi sites and no moments."]}, "run_times": {"this_property": ["r²SCAN single point with electric field gradients, 2 runs (19 atoms, spin-polarised, 800 eV cutoff): 87 s (336 k-points) and 4.2 min (784 k-points) on 16 vCPUs (AMD EPYC).", "r²SCAN single point (19 atoms, 336 k-points, spin-polarised): 60 s on 16 vCPUs (AMD EPYC).", "Together these used 1.8 vCPU-hours."]}}